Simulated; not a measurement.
{"defect": "a vacancy of O", "place": "5.9 Å from the electrode's outer plane at interface 2, in the amorphous Al₂O₃", "stack": "amorphous Al₂O₃ between Mo(110) electrodes with 6.2 more O per nm²", "series": ["A vacancy of O, in a stack of amorphous Al₂O₃ between Mo(110) electrodes with 6.2 more O per nm², by its depth"], "model": "The clean cell has 259 atoms and an area of 112 Å², with sides of 10.3 and 10.9 Å. It repeats the electrode and the oxide with no vacuum, so it's a shorted capacitor with two interfaces, whose outer planes of metal are 19.3 Å apart. The electrode is 5 atomic planes of bcc Mo(110). It has r²SCAN's lattice. The oxide has 7 O atoms beyond its formula for each interface. So thin a glass lies partly in layers along the electrodes. The learned potential PET-MAD melted the oxide and cooled it over 19 ps to its bulk's density, with springs that kept the electrode whole and the layers from mixing. r²SCAN took one of 3 such stacks, in which less space charge was frozen than in the lowest, tried 14 local disturbances on it (none of the last round lowered it by over 0.06 eV), and relaxed its atoms and period. It is one model, and a real interface has many structures. A barrier comes from a straight line through the oxide's inner potentials, extended towards the metal, though in a glass they can bend. ", "method": "Plane-wave PAW DFT, with waves that fade out about a cutoff of 510 eV and end at 561, a shifted 2×2×1 k-mesh and 0.2 eV of Gaussian smearing, extrapolated to none. The meta-GGA r²SCAN and the screened hybrid HSE06 each relaxed all the atoms, and the meta-GGA LAK is a single point on r²SCAN's structures. Each functional's last run had a search for lower electronic states, and a free spin unless a note says otherwise. A hybrid gives the oxide the widest gap of these, and is the least suited to the metal. The learned potential PET-MAD relaxed 19 starts at this site. r²SCAN relaxed 4 of the resulting forms and the unrelaxed site, and then the lowest with its ions moved as for a higher and a lower charge. HSE06 began from r²SCAN's lowest, from any near rival of another charge, from the unrelaxed site, and with those moves if a level lay near the Fermi level. Before r²SCAN's lowest form was chosen, another learned potential relaxed 64 distortions of the best so far, and r²SCAN relaxed 2 of the new forms that it gave. The lattice is the clean stack's. Every formation energy includes r²SCAN's step to a 4×4×1 mesh, which is +0.00 eV. The oxide's band edges are its bulk's in the same functional, lined up by the potential at its inner atoms. A glass's lie in the tails of its bands. The cell is neutral, so any charge on the defect comes from the electrodes, whose Fermi level sets it. Every value is for this cell's 8.9 × 10¹³ defects per cm², with no correction to a lone defect. Inside the oxide that density favours smaller charges, lowers a positive defect's levels and raises a negative one's. No value has vibrations or temperature.", "known_errors": "Against 10 measured barriers for electrons, in stacks with stoichiometric interfaces, HSE06 was 1.34 eV off on average (42% of their size), mostly too low. That failed our check, as it did no better between like cases than predicting no change. Against 8 measured barriers for electrons, in stacks with oxidised interfaces, HSE06 was 0.80 eV off on average (25% of their size), mostly too low. That failed our check, as it did no better between like cases than predicting no change. A defect's shift of the barrier had the measured sign in 9 of 9 cases in HSE06, as a median over sites, though 7 of those medians were under 0.1 eV. No formation energy or size of a shift was checked. Where this model's barriers differ from a real gate's, a defect inside the oxide can take another charge there, and its energy differs by about its charge times that. In r²SCAN, doubling the cell's area (at one k-point) lowered the formation energies of charged defects inside the oxide by 0.07 to 0.21 eV in HfO₂ (four cases, averaging 3.5% of their mean size) and by 0.4 to 0.5 eV in SiO₂ (three, 23%). It moved two in amorphous Al₂O₃ by −0.1 and +0.7 eV, the second of which had rebuilt the small cell's glass, and two at an interface by up to 0.06 eV. A harder search, from other random starts, agreed within 0.02 eV in 22 of 23 sampled cases, and lowered one O vacancy in a glass by 1.4 eV (23%). Both used only PET-MAD. Further starts from another learned potential lowered 5 of 50 cases by over 0.1 eV, by a median of 0.4 eV (19%) and up to 4.8, and the method says whether this case had those. No search annealed, so a lower form can still be missed, above all in a glass.", "notes": ["In HSE06, LAK and r²SCAN the program warned that some Bader basins are unstable, as they can be in a metal, so those atoms' charges are less sure."], "conventions": "A formation energy exchanges atoms with O₂ molecules. Edges and peaks count from the Fermi level, and the near atoms' places from the defect, with z rising through the oxide from interface 1 to 2. The barrier runs from the Fermi level to the oxide's conduction edge, and HSE06's is for its own relaxed stack. The bands' shift fades towards a far electrode because the two are shorted. A peak is one in the density of Kohn–Sham states on the oxide's atoms near the defect, between −5 and +2.8 eV, and isn't a charge transition level. An orbital of both spins that lay wholly on those atoms would count as two states. The defect's charge state counts from the clean site, and is inferred from the count of electrons, the spin and the electrode's gain of Bader electrons, where those agree. Other charge states are given if they were found within 0.7 eV in r²SCAN, or 0.35 in HSE06. The electrode's gain is a tenth to four fifths of the charge, since the oxide's polarisation offsets part of it, and its outer layer can take part. The energy of moving this site's O atom elsewhere is the vacancy's formation energy plus that of the O in its new place, in a separate cell with r²SCAN's structure, so the two don't interact. A negative scavenging energy means that the electrode's interior would take it. An O that is added at the interface often takes another's site and pushes that one along it or into the oxide, so its energy depends on this model's structure.", "the_site_in_the_clean_stack_in_r²SCAN": [{"atom": "O83", "bonds_angstrom": ["Al 1.75", "Al 1.75", "Al 1.80"], "bader_charge": -1.74}], "formation_energy_eV": {"HSE06": 6.47, "LAK": 6.65, "r²SCAN": 6.72}, "inferred_charge_state": {"HSE06": "0", "LAK": "0", "r²SCAN": "0"}, "scavenging_energies_eV": {"between the electrode's inner atoms": {"HSE06": 5.78, "LAK": 5.62, "r²SCAN": 5.58}}, "moving_its_O_to_the_nearer_interface_eV": {"HSE06": 2.57, "LAK": 2.58, "r²SCAN": 2.61}, "electron_barrier_of_the_clean_interface_eV": {"HSE06": 1.6, "LAK": 1.44, "r²SCAN": 1.4}, "agreement_of_the_functionals": {"formation_energy": "the same sign in all, with a spread of 0.25 eV, or 4% of its mean size"}, "relaxed_structure": {"HSE06": {"bonds_angstrom": {"Al236": {"O106": 1.77, "O230": 1.8, "O259": 1.81, "Al103": 2.63}, "Al103": {"O200": 1.75, "O105": 1.77, "O187": 1.83, "Al236": 2.63}, "Al145": {"O211": 1.74, "O232": 1.79, "O133": 1.88, "O233": 1.97}}, "distances_across_the_vacancy_angstrom": {"Al236–Al103": {"now": 2.63, "clean": 2.92}, "Al103–Al145": {"now": 2.89, "clean": 3.04}, "Al236–Al145": {"now": 3.02, "clean": 3.21}}, "largest_move_of_a_host_atom_angstrom": {"within 5 Å": 0.16, "beyond": 0.09}, "near_atoms_angstrom": {"Al236": [0.04, 1.3, 0.94], "Al103": [1.04, -1.11, 0.57], "Al145": [-1.06, -0.4, -1.3], "O105": [0.03, -2.51, 0.18], "O233": [0.44, -0.86, -2.5], "O259": [1.48, 1.06, 2.01], "O133": [-2.7, -0.3, -0.39], "O230": [0.19, 2.76, -0.11], "O187": [2.56, -1.15, -0.45], "O106": [-1.27, 1.4, 2.13], "O211": [-1.36, 0.96, -2.34], "O114": [-1.83, -1.39, 2.05], "O200": [1.58, -1.67, 2.13], "O232": [-1.69, -1.93, -2.01], "Al125": [1.92, -1.67, -2.04], "Al134": [-1.5, -2.74, 0.97], "O146": [0.96, 1.73, -2.83]}}, "r²SCAN": {"bonds_angstrom": {"Al236": {"O106": 1.76, "O230": 1.8, "O259": 1.81, "Al103": 2.62}, "Al103": {"O200": 1.75, "O105": 1.77, "O187": 1.83, "Al236": 2.62}, "Al145": {"O211": 1.74, "O232": 1.8, "O133": 1.89, "O233": 1.97}}, "distances_across_the_vacancy_angstrom": {"Al236–Al103": {"now": 2.62, "clean": 2.91}, "Al103–Al145": {"now": 2.88, "clean": 3.04}, "Al236–Al145": {"now": 2.98, "clean": 3.21}}, "largest_move_of_a_host_atom_angstrom": {"within 5 Å": 0.17, "beyond": 0.15}}}, "other_minima_without_the_electronic_search": {"HSE06": [{"eV_higher": 0.03}], "r²SCAN": [{"eV_higher": 0.04}]}, "electrons": {"HSE06": {"oxide_edges_nearest_the_defect_in_the_clean_stack_eV": {"valence": -3.81, "conduction": 1.62}, "those_edges_as_the_layer_of_defects_shifts_them_eV": {"valence": -3.82, "conduction": 1.61}, "peaks_that_it_adds_in_that_gap": [{"eV": -2.76, "state": "filled", "states_on_the_near_atoms": 1.8, "mostly_on": ["Al103", "Al236", "Al145"]}], "bader_electrons_gained_by_the_electrode": 0.01, "bader_charges": {"Al236": 2.32, "Al103": 1.29, "Al145": 2.46}, "their_changes_from_the_clean_stack": {"Al236": -0.25, "Al103": -1.28, "Al145": -0.12}, "spin_on_the_near_atoms_muB": 0.0, "shift_of_the_oxide's_bands_eV_by_distance_from_that_interface": {"4 Å": 0.02, "7 Å": -0.02, "10 Å": -0.03, "13 Å": -0.03, "16 Å": -0.01}}, "LAK": {"oxide_edges_nearest_the_defect_in_the_clean_stack_eV": {"valence": -3.03, "conduction": 1.45}, "those_edges_as_the_layer_of_defects_shifts_them_eV": {"valence": -3.03, "conduction": 1.45}, "peaks_that_it_adds_in_that_gap": [{"eV": -2.45, "state": "filled", "states_on_the_near_atoms": 1.7, "mostly_on": ["Al236", "Al103", "Al145"]}], "bader_electrons_gained_by_the_electrode": 0.01, "bader_charges": {"Al236": 2.38, "Al103": 1.21, "Al145": 2.48}, "their_changes_from_the_clean_stack": {"Al236": -0.21, "Al103": -1.38, "Al145": -0.12}, "spin_on_the_near_atoms_muB": 0.0, "shift_of_the_oxide's_bands_eV_by_distance_from_that_interface": {"4 Å": 0.02, "7 Å": -0.02, "10 Å": -0.02, "13 Å": -0.02, "16 Å": -0.01}}, "r²SCAN": {"oxide_edges_nearest_the_defect_in_the_clean_stack_eV": {"valence": -2.96, "conduction": 1.41}, "those_edges_as_the_layer_of_defects_shifts_them_eV": {"valence": -2.97, "conduction": 1.4}, "peaks_that_it_adds_in_that_gap": [{"eV": -2.28, "state": "filled", "states_on_the_near_atoms": 1.8, "mostly_on": ["Al236", "Al103", "Al145"]}], "bader_electrons_gained_by_the_electrode": 0.0, "bader_charges": {"Al236": 2.34, "Al103": 1.27, "Al145": 2.46}, "their_changes_from_the_clean_stack": {"Al236": -0.24, "Al103": -1.31, "Al145": -0.13}, "spin_on_the_near_atoms_muB": 0.0, "shift_of_the_oxide's_bands_eV_by_distance_from_that_interface": {"4 Å": 0.02, "7 Å": -0.02, "10 Å": -0.02, "13 Å": -0.02, "16 Å": -0.01}}}, "run_times": ["search of the defect's forms with the learned potential PET-MAD, 3 runs (258 to 260 atoms): 132 to 385 s each on 16 vCPUs (AMD EPYC, Intel Xeon).", "relaxation with r²SCAN, 23 runs (258 to 260 atoms): 69 to 646 s each on 16 vCPUs (AMD EPYC, Intel Xeon).", "single point with r²SCAN, 9 runs (258 to 260 atoms): 270 to 1,277 s each on 16 vCPUs (AMD EPYC, Intel Xeon).", "relaxations with a learned potential, and not DFT, 3 runs (258 to 260 atoms): 9 to 12 s each on one shared H100.", "single point with HSE06 (259 atoms): 155 s on one H200.", "relaxation with HSE06, 3 runs (258 to 259 atoms): 38 to 54 s each on one H100.", "single point with HSE06, 5 runs (258 to 260 atoms): 148 to 203 s each on one H100.", "relaxation with HSE06 (258 atoms): 36 s on one H200.", "single point with LAK, 5 runs (258 to 260 atoms): 894 to 1,856 s each on 16 vCPUs (AMD EPYC).", "survey of an interstitial's places with the learned potential PET-MAD, 2 runs (260 atoms): 127 to 163 s each on 16 vCPUs (AMD EPYC, Intel Xeon).", "single point with PBEsol, 3 runs (259 to 260 atoms): 379 to 781 s each on 16 vCPUs (AMD EPYC)."]}